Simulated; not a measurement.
{"formula": "C12H17Cl2NO4", "space_group": "P-1", "property": "electric field gradients and quadrupole couplings", "method": {"name": "r²SCAN+rVV10", "program": "dft", "known_error": "In our tests on 74 crystals, 83 quadrupole couplings of various elements lay typically 10% from the measured ones, and within 25% four times in five, though small ones can be far off."}, "notes": ["The gradients are for atoms at rest. Vzz is the tensor's principal value of largest size. A coupling is the size of eQVzz/h, for the isotope's tabulated quadrupole moment Q (Stone, IAEA, INDC(NDS)-0833, 2021). A site's number counts its element's sites in the structure's order.", "Our tests had no ²H, and no ¹⁴N in a molecule. Where water or a CH₃, NH₃ or NH₄ group turns, a measured coupling is an average, and can be far smaller."], "caution": "The crystal's structure or ground state is in some doubt; see the notes after the results.", "structure": {"cell": {"a": 7.501, "b": 9.387, "c": 10.991, "alpha": 101.77, "beta": 107.04, "gamma": 105.47}, "sites": [["C", "2i", 0.0055, 0.4173, 0.2965], ["C", "2i", 0.0342, 0.8038, 0.6127], ["C", "2i", 0.0517, 0.7787, 0.0865], ["C", "2i", 0.0933, 0.7373, 0.7141], ["C", "2i", 0.143, 0.297, 0.5121], ["C", "2i", 0.1462, 0.2249, 0.9035], ["C", "2i", 0.1839, 0.5183, 0.4278], ["C", "2i", 0.24, 0.9179, 0.3309], ["C", "2i", 0.242, 0.4486, 0.5309], ["C", "2i", 0.3211, 0.0731, 0.3108], ["C", "2i", 0.3484, 0.6137, 0.1027], ["C", "2i", 0.385, 0.7664, 0.2013], ["H", "2i", 0.0342, 0.6756, 0.0107], ["H", "2i", 0.1226, 0.8794, 0.0605], ["H", "2i", 0.1018, 0.9047, 0.3482], ["H", "2i", 0.1298, 0.6821, 0.2374], ["H", "2i", 0.12, 0.1172, 0.5701], ["H", "2i", 0.1379, 0.1173, 0.8376], ["H", "2i", 0.2038, 0.3206, 0.8673], ["H", "2i", 0.2108, 0.0954, 0.2341], ["H", "2i", 0.253, 0.2441, 0.0026], ["H", "2i", 0.2579, 0.5175, 0.1245], ["H", "2i", 0.2771, 0.6077, -0.0008], ["H", "2i", 0.3437, 0.9037, 0.4164], ["H", "2i", 0.3665, 0.1645, 0.4043], ["H", "2i", 0.4552, 0.8656, 0.1733], ["H", "2i", 0.4539, 0.0861, 0.2861], ["H", "2i", 0.4798, 0.776, 0.301], ["H", "2i", 0.4911, 0.5989, 0.115], ["O", "2i", 0.0355, 0.5177, 0.7904], ["O", "2i", 0.1125, 0.9404, 0.6158], ["O", "2i", 0.1988, 0.2293, 0.6026], ["O", "2i", 0.2686, 0.6528, 0.437], ["N", "2i", 0.1963, 0.7807, 0.2146], ["Cl", "2i", 0.2956, 0.8525, 0.8589], ["Cl", "2i", 0.4442, 0.558, 0.6746]], "relaxed_in": "r²SCAN+rVV10", "starting_structure": "a measured one from the Crystallography Open Database"}, "values": {"sites": {"C1": {"Vzz_1e21_V_per_m2": 3.35, "asymmetry": 0.35}, "C2": {"Vzz_1e21_V_per_m2": 3.05, "asymmetry": 0.55}, "C3": {"Vzz_1e21_V_per_m2": 3.69, "asymmetry": 0.17}, "C4": {"Vzz_1e21_V_per_m2": 4.18, "asymmetry": 0.09}, "C5": {"Vzz_1e21_V_per_m2": -3.38, "asymmetry": 0.45}, "C6": {"Vzz_1e21_V_per_m2": 0.95, "asymmetry": 0.36}, "C7": {"Vzz_1e21_V_per_m2": 4.19, "asymmetry": 0.1}, "C8": {"Vzz_1e21_V_per_m2": 3.83, "asymmetry": 0.18}, "C9": {"Vzz_1e21_V_per_m2": 3.51, "asymmetry": 0.27}, "C10": {"Vzz_1e21_V_per_m2": 0.84, "asymmetry": 0.35}, "C11": {"Vzz_1e21_V_per_m2": 1.09, "asymmetry": 0.64}, "C12": {"Vzz_1e21_V_per_m2": 3.94, "asymmetry": 0.18}, "H1": {"Vzz_1e21_V_per_m2": 2.66, "asymmetry": 0.08, "isotope": "2H", "quadrupole_coupling_size_MHz": 0.184, "highest_NQR_line_MHz": 0.142}, "H2": {"Vzz_1e21_V_per_m2": 2.71, "asymmetry": 0.08, "isotope": "2H", "quadrupole_coupling_size_MHz": 0.187, "highest_NQR_line_MHz": 0.144}, "H3": {"Vzz_1e21_V_per_m2": 2.78, "asymmetry": 0.07, "isotope": "2H", "quadrupole_coupling_size_MHz": 0.192, "highest_NQR_line_MHz": 0.147}, "H4": {"Vzz_1e21_V_per_m2": 2.31, "asymmetry": 0.05, "isotope": "2H", "quadrupole_coupling_size_MHz": 0.16, "highest_NQR_line_MHz": 0.122}, "H5": {"Vzz_1e21_V_per_m2": 3.21, "asymmetry": 0.07, "isotope": "2H", "quadrupole_coupling_size_MHz": 0.222, "highest_NQR_line_MHz": 0.17}, "H6": {"Vzz_1e21_V_per_m2": 2.74, "asymmetry": 0.03, "isotope": "2H", "quadrupole_coupling_size_MHz": 0.189, "highest_NQR_line_MHz": 0.144}, "H7": {"Vzz_1e21_V_per_m2": 2.76, "asymmetry": 0.04, "isotope": "2H", "quadrupole_coupling_size_MHz": 0.191, "highest_NQR_line_MHz": 0.145}, "H8": {"Vzz_1e21_V_per_m2": 2.8, "asymmetry": 0.03, "isotope": "2H", "quadrupole_coupling_size_MHz": 0.194, "highest_NQR_line_MHz": 0.147}, "H9": {"Vzz_1e21_V_per_m2": 2.8, "asymmetry": 0.03, "isotope": "2H", "quadrupole_coupling_size_MHz": 0.194, "highest_NQR_line_MHz": 0.147}, "H10": {"Vzz_1e21_V_per_m2": 2.8, "asymmetry": 0.04, "isotope": "2H", "quadrupole_coupling_size_MHz": 0.194, "highest_NQR_line_MHz": 0.147}, "H11": {"Vzz_1e21_V_per_m2": 2.67, "asymmetry": 0.03, "isotope": "2H", "quadrupole_coupling_size_MHz": 0.185, "highest_NQR_line_MHz": 0.14}, "H12": {"Vzz_1e21_V_per_m2": 2.73, "asymmetry": 0.08, "isotope": "2H", "quadrupole_coupling_size_MHz": 0.189, "highest_NQR_line_MHz": 0.145}, "H13": {"Vzz_1e21_V_per_m2": 2.8, "asymmetry": 0.03, "isotope": "2H", "quadrupole_coupling_size_MHz": 0.194, "highest_NQR_line_MHz": 0.147}, "H14": {"Vzz_1e21_V_per_m2": 2.7, "asymmetry": 0.08, "isotope": "2H", "quadrupole_coupling_size_MHz": 0.186, "highest_NQR_line_MHz": 0.143}, "H15": {"Vzz_1e21_V_per_m2": 2.77, "asymmetry": 0.03, "isotope": "2H", "quadrupole_coupling_size_MHz": 0.192, "highest_NQR_line_MHz": 0.145}, "H16": {"Vzz_1e21_V_per_m2": 2.7, "asymmetry": 0.07, "isotope": "2H", "quadrupole_coupling_size_MHz": 0.187, "highest_NQR_line_MHz": 0.143}, "H17": {"Vzz_1e21_V_per_m2": 2.85, "asymmetry": 0.03, "isotope": "2H", "quadrupole_coupling_size_MHz": 0.197, "highest_NQR_line_MHz": 0.15}, "O1": {"Vzz_1e21_V_per_m2": -15.0, "asymmetry": 0.19, "isotope": "17O", "quadrupole_coupling_size_MHz": 9.31, "highest_NQR_line_MHz": 2.77}, "O2": {"Vzz_1e21_V_per_m2": -14.7, "asymmetry": 0.33, "isotope": "17O", "quadrupole_coupling_size_MHz": 9.12, "highest_NQR_line_MHz": 2.68}, "O3": {"Vzz_1e21_V_per_m2": 13.4, "asymmetry": 0.35, "isotope": "17O", "quadrupole_coupling_size_MHz": 8.27, "highest_NQR_line_MHz": 2.42}, "O4": {"Vzz_1e21_V_per_m2": -17.4, "asymmetry": 0.22, "isotope": "17O", "quadrupole_coupling_size_MHz": 10.8, "highest_NQR_line_MHz": 3.2}, "N": {"Vzz_1e21_V_per_m2": -2.59, "asymmetry": 0.13, "isotope": "14N", "quadrupole_coupling_size_MHz": 1.28, "highest_NQR_line_MHz": 1.0}, "Cl1": {"Vzz_1e21_V_per_m2": 35.6, "asymmetry": 0.11, "Vzz_axis": "towards a neighbouring C", "isotope": "35Cl", "quadrupole_coupling_size_MHz": 70.3, "highest_NQR_line_MHz": 35.2}, "Cl2": {"Vzz_1e21_V_per_m2": 36.8, "asymmetry": 0.16, "Vzz_axis": "towards a neighbouring C", "isotope": "35Cl", "quadrupole_coupling_size_MHz": 72.6, "highest_NQR_line_MHz": 36.5}}}, "ground_state": {"method": "r²SCAN+rVV10", "program": "dft", "energy_above_hull_meV_per_atom": 237, "magnetic_order": "none"}, "notes_on_the_results": {"notes": ["By Löwdin's projections, Cl1's p orbital along the axis of Vzz holds 1.28 electrons, and the two across it 1.94 each on average; Cl2's p orbital along the axis of Vzz holds 1.26 electrons, and the two across it 1.93 each on average. These counts move charge from anions to cations, so they compare only between sites with like neighbours, and to about 0.03 electron. In our tests such counts followed large changes of a gradient, but not always those of about 10%.", "The remaining notes are on the crystal's structure and ground state.", "Its volume ends 5% smaller than in the measured structure from which it began. The calculation leaves out thermal and zero-point expansion.", "In our tests on crystals of molecules, so narrow a gap in r²SCAN+rVV10 was typically 25 to 40% narrower than HSE06's, which may itself be too narrow."]}, "run_times": {"this_property": ["r²SCAN+rVV10 single point with electric field gradients (72 atoms, 60 k-points): 25 s on 16 vCPUs (AMD EPYC).", "r²SCAN+rVV10 single point (72 atoms, 60 k-points): 32 s on 16 vCPUs (AMD EPYC).", "Together these used 15 vCPU-minutes."]}}